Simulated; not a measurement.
{"formula": "CaSc2O4", "space_group": "Pnma", "property": "vacancy", "of": {"defect": "Ca vacancy", "charge": 0}, "method": {"name": "r²SCAN supercell, relaxed in a fixed cell", "program": "dft", "known_error": "In 25 pure metals the vacancy's energy was 0.3 eV from the measured one on average and up to 1.1 eV off, and five vacancies other than O's in compounds with a gap were 0.2 to 1.1 eV too low; no alloy or metallic compound was checked, and of magnetic compounds only two oxides, whose O vacancies were 0.3 and 0.9 eV too high."}, "notes": ["It is in a supercell of 112 atoms that repeats every 11.3 Å.", "In the compound the chemical potential of Ca is at most its element's, and wherever it is lower, the vacancy costs less by as much.", "Only the neutral defect was calculated, though in a crystal with a gap a charged one may cost less.", "The remaining notes are on the crystal's structure and ground state.", "The gap in r²SCAN is typically 20 to 30% too narrow, by our tests."], "caution": "Some of these results are doubtful; see the notes after them.", "values": {"formation_energy_with_its_atom_put_in_its_element_eV": 8.82, "the_same_with_no_atom_moved_eV": 10.48, "element_as": "fcc Ca (space group Fm-3m)", "change_of_net_moment_muB": null}, "structure": {"cell": {"a": 9.44, "b": 3.138, "c": 11.095}, "sites": [["Ca", "4c", 0.2443, 0.25, 0.1527], ["Sc", "4c", 0.0701, 0.25, 0.3876], ["Sc", "4c", 0.0802, 0.25, 0.893], ["O", "4c", 0.08, 0.25, 0.5756], ["O", "4c", 0.2923, 0.25, 0.8281], ["O", "4c", 0.3765, 0.25, 0.524], ["O", "4c", 0.4781, 0.25, 0.284]], "relaxed_in": "r²SCAN", "starting_structure": "a measured one from the Crystallography Open Database"}, "ground_state": {"method": "r²SCAN", "program": "dft", "energy_above_hull_meV_per_atom": 0, "magnetic_order": "none"}, "notes_on_the_results": {"notes": ["Relaxing moves the nearest atoms: 8 O by 0.13 Å outwards on average.", "It has a moment of 1.05 μB. This cell's electrons don't divide between the spins in whole numbers, as a lone defect's would, so its moment is unsure. The crystal's gap in r²SCAN is 4.03 eV, and the vacancy leaves 2.0 holes in the valence band or near it. Electrons or holes crowd the band of so small a cell, and an estimate of that, 0.25 eV, has been taken off the energy. Even so, the vacancy's energy can lie 0.5 eV from a lone one's.", "Many real oxides, nitrides and halides trap a hole on one or two anions beside a cation's vacancy, and a functional without exact exchange tends to spread it. So such a vacancy's empty levels may lie much deeper in the gap, and nothing here shows that it is a shallow acceptor.", "A learned potential (PET-OMat) gave DFT its first guess, and found no other low minimum by pushing the atoms around this vacancy. Four further starting structures for DFT had a new bond between two of the vacancy's anions. Those gave no clearly lower form. Also relaxed: the same site from a starting structure with bonded anions, 0.63 eV higher (its largest move is O's 1.01 Å and its shortest new contact is O–O at 1.50 Å); the same site from a starting structure with bonded anions, 0.89 eV higher (its largest move is O's 0.74 Å and its shortest new contact is O–O at 1.50 Å); the same site from a starting structure with bonded anions, 1.29 eV higher (its largest move is O's 1.76 Å and its shortest new contact is O–O at 1.49 Å)."]}, "run_times": {"this_property": ["The learned potential PET-OMat, relaxations of a supercell with a vacancy (111 atoms, 1 defect position): 67 s on 16 vCPUs (AMD EPYC).", "r²SCAN relaxation in a fixed cell, 7 runs (4 k-points): from 40 s (112 atoms, 4 steps) to 91 s (111 atoms, 11 steps) on 16 vCPUs (AMD EPYC), summing to 7.5 min.", "r²SCAN single point, 12 runs (111 atoms, spin-polarised): from 43 s (4 k-points) to 3.6 min (16 k-points) on 16 vCPUs (AMD EPYC), summing to 14 min.", "r²SCAN single point, 2 runs (28 atoms): 10 s (16 k-points) and 21 s (64 k-points) on 4 vCPUs (AMD EPYC).", "Together these used 6.1 vCPU-hours.", "Its runs, timed or not, include those on the perfect crystal, but not any shared ones behind its element's energy."]}}